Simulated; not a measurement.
{"formula": "C13H10O4S2", "space_group": "P2_1/m", "property": "effective masses", "method": {"name": "r²SCAN+rVV10 without spin–orbit coupling or phonons, as the bare bands' conductivity masses, averaged over each edge's carriers at 300 K", "program": "The DFT code and BoltzTraP2 26.3.1", "known_error": "We have no test on crystals of molecules, whose masses depend strongly on the functional, and whose real carriers often hop as small polarons."}, "notes": ["A carrier's mass is the harmonic mean over directions.", "The distance to the next band is the least at one k-point, among the states within 0.1 eV of the edge.", "Coordinates of k are in the reciprocal axes of the conventional cell.", "The remaining notes are on the crystal's structure and ground state.", "In a crystal of molecules, the gap in r²SCAN+rVV10 was typically 35 to 45% narrower than by G₀W₀ in our tests."], "structure": {"cell": {"a": 7.293, "b": 6.633, "c": 12.275, "beta": 90.66}, "sites": [["C", "2e", -0.0019, 0.25, 0.307], ["C", "2e", 0.0051, 0.25, 0.4252], ["C", "2e", 0.0879, 0.25, 0.647], ["C", "2e", 0.1564, 0.25, 0.1422], ["C", "2e", 0.1662, 0.25, 0.2561], ["C", "2e", 0.187, 0.25, 0.4638], ["C", "2e", 0.2322, 0.25, 0.5731], ["C", "2e", 0.4535, 0.25, 0.8793], ["C", "2e", 0.659, 0.25, 0.8737], ["C", "2e", 0.8631, 0.25, 0.4994], ["C", "2e", 0.9068, 0.25, 0.6101], ["C", "2e", 0.9148, 0.25, 0.9937], ["C", "2e", 0.976, 0.25, 0.1073], ["H", "2e", 0.1152, 0.25, 0.7339], ["H", "2e", 0.2706, 0.25, 0.0867], ["H", "2e", 0.3738, 0.25, 0.6004], ["H", "2e", 0.3977, 0.25, 0.7966], ["H", "2e", 0.7215, 0.25, 0.4716], ["H", "2e", 0.7963, 0.25, 0.6681], ["H", "4f", 0.2884, 0.6169, 0.1677], ["H", "4f", 0.4022, 0.1159, 0.9206], ["O", "2e", 0.0184, 0.25, 0.9169], ["O", "2e", 0.7311, 0.25, 0.9845], ["O", "4f", 0.4477, 0.0642, 0.3509], ["S", "2e", 0.3441, 0.25, 0.3543], ["S", "2e", 0.8231, 0.25, 0.2142]], "relaxed_in": "r²SCAN+rVV10", "starting_structure": "a measured one from the Crystallography Open Database"}, "values": {"electron_mass_mₑ": 3.0, "electron_masses_by_direction_mₑ": {"at 5° from c": 1.8, "at 5° from the normal to the bc plane": 2.8, "along b": 9.4}, "electron_density_of_states_mass_mₑ": 3.6, "effective_density_of_conduction_states_at_300_K_per_cm3": 1.7e+20, "conduction_bottom_at": "zone-boundary point k = (0, 0, 0.5)", "distance_to_the_next_conduction_band_eV": 0.03, "hole_mass_mₑ": 1.7, "hole_masses_by_direction_mₑ": {"along c": 0.81, "along b": 2.0, "along a": 47}, "hole_density_of_states_mass_mₑ": 2.8, "effective_density_of_valence_states_at_300_K_per_cm3": 1.2e+20, "valence_top_at": "zone-boundary point k = (0, 0, 0.5)", "distance_to_the_next_valence_band_eV": 0.39}, "ground_state": {"method": "r²SCAN+rVV10", "program": "dft", "energy_above_hull_meV_per_atom": 246, "magnetic_order": "none"}, "run_times": {"this_property": ["r²SCAN+rVV10 single point with band energies, 5 runs (58 atoms, 18 k-points): from 9 s (bands at 33 k-points) to 48 s (bands at 320 k-points) on 16 vCPUs (AMD EPYC), summing to 2.6 min.", "BoltzTraP2, band interpolation and Boltzmann transport (58 atoms, 4 bands, 488 irreducible k-points): 3 s on 4 vCPUs (Intel Xeon).", "Together these used 41 vCPU-minutes."]}}